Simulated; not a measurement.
{"step": "Ru(acac)3* + H* → Ru(acac)2* + Hacac*", "abbreviations": {"Hacac": "acetylacetone (enol), C5H8O2", "acac": "acetylacetonate, C5H7O2"}, "face": "RuAl(100)", "about": "Part of a network of reactions for the thermal atomic layer deposition of RuAl on itself. The slab was cut from the crystal at rev-vdW-DF2's lattice (a = 2.993 Å), and is 8.8 Å thick, with its lowest 57% of atoms held and Al outermost. In rev-vdW-DF2 it had the lowest surface energy of 8 endings of 5 low-index faces that aren't polar, each in its smallest cell, at chemical potentials midway between those of the film's equilibria with its two neighbouring solids. In rev-vdW-DF2's tests of this slab with Cl, CO and an adatom, a finer k-mesh than the energies' moved an energy of adsorption by up to 0.02 eV (0.9%), a wider cell (where the site was the same) by 0.02 eV (0.9%), and more held layers by 0.02 eV (1.2%), where the percentages are of those energies' mean size.", "method": "Plane-wave PAW DFT in our DFT code. rev-vdW-DF2 made the structures and vibrations, from starts that learned potentials proposed, and r²SCAN+rVV10, optB88-vdW and RPBE are single points on those structures. optB88-vdW is close kin to rev-vdW-DF2, so their agreement shows little, and RPBE has no dispersion, so it binds large fragments too weakly. A star marks what is adsorbed. Each fragment is alone in its cell on a clean face, where a film that grows is crowded and rough. Energies are electronic, with no zero-point energy unless they say so. The slab is Al72Ru54, with its lowest 72 atoms held, in a cell of 1.61 nm² by 30 Å, with a dipole correction. Its k-mesh is 2×2 shifted for structures and 3×3 for energies, which are extrapolated from a Gaussian smearing of 0.2 eV. Each energy had a search for lower electronic states. rev-vdW-DF2's also tested for a magnet, and the other methods have spin only where it found one. Wavenumbers are with the slab held still, so by the reduced mass the stretch of a bond to one of its atoms is too low, by up to about half where that atom is much the lighter. Reactants and products are each at their lowest found, and apart, from runs that aren't among those timed here. For a metal complex that any cycle doses, a whole silane, H2, O2, O3 and N2O, that is only among the forms in which it lands from the gas. Atoms count as bonded within 1.22 times the sum of their covalent radii plus 0.1 Å, and hollows of different stacking aren't told apart.", "search": "The learned potential PET-MAD began 64 scans, and refined the lowest. Another learned potential climbed from 32 copies of the lowest tops. DFT tried 3 of the lowest paths, and a lower one may exist. Moves between sites and conformers are taken to be faster than the step. One calculator jumped between all these structures, which is the likely cause of any warning on its trajectory's energy.", "known_errors": ["Against 15 barriers of small molecules on Ru, Rh, Ir and NiAl, derived from measurements (three are those of functionals that match molecular beams, one of them RPBE), the mean absolute error was 0.41 eV (46% of the mean size) in rev-vdW-DF2, 0.50 (55%) in r²SCAN+rVV10, 0.35 (39%) in optB88-vdW and 0.16 (18%) in RPBE. On average rev-vdW-DF2 put the 7 from the gas 0.56 eV (77%) too low, the 5 splittings on the surface 0.29 eV (31%) too low and the 3 recombinations 0.28 eV (22%) too high. In rev-vdW-DF2, 29 differences between them of over 0.2 eV (0.87 on average) were 58% off, and 86% had the right sign. So rev-vdW-DF2 missed our pass mark (0.2 eV and 25%, with differences under 50% off and 85% right in sign). RPBE met it. Trends between faces are barely tested. No measured case had a halogen, a precursor or a large ligand, or was on Mo or a silicide.", "In all 26 whole reactions that were checked against tabulated enthalpies (of metal halides, carbonyls and RuO₄), all four methods put the way from the gaseous precursor to the film too far uphill, by a mean 1.6 to 1.9 eV a molecule (47% to 57% of the mean size). Their spread doesn't show this error, and how it's shared among the steps is unknown.", "A random 162 steps were searched again on PET-MAD alone, about three times as hard and from another seed. In rev-vdW-DF2 its top was over 0.1 eV lower (about 14% of a typical barrier) in 24, and that much higher in 11. Only 10 of the lower ones were converged saddles that lead to the products, and those were at most 0.5 eV lower.", "As a test of the program alone, VASP made r²SCAN+rVV10 single points on the same structures for 1099 steps of smaller fragments without spin. Its barriers differed from our DFT code's by a mean 0.004 eV (0.6% of their mean size), and by at most 0.03."], "outcome": "On the lowest proposed path DFT couldn't converge this step's saddle, so the barrier is only an estimate, which may be too high or too low. The top is no stationary point: DFT relaxed it with its reacting coordinates held where PET-MAD's path was highest, and with springs on any other bond within the adsorbate that was about to part. ", "reaction_energy_eV": {"r²SCAN+rVV10": -4.24, "optB88-vdW": -4.16, "RPBE": -3.81, "signs": "agree"}, "in_rev-vdW-DF2": {"apart": {"Ru(acac)3*": "C to 1 Al; O to 1 Al (×3)", "H*": "H to 1 Al", "Ru(acac)2*": "Ru to 2 Al; O to 1 Al (×4)", "Hacac*": "O to 1 Al (×2); C to 1 Al"}, "at_the_top": {"bonds_to_the_slab_Å": {"Ru1–Al(s)": [3.13], "O21–Al(s)": [1.87], "C24–Al(s)": [2.12], "O29–Al(s)": [1.83], "O43–Al(s)": [1.87], "H44–Ru(s)": [1.67]}, "own_bonds_Å": {"C2–C6": 1.51, "Ru1–O7": 2.01, "C6–O7": 1.28, "C6–C8": 1.41, "C8–C10": 1.4, "C10–C11": 1.51, "Ru1–O15": 1.98, "C10–O15": 1.29, "C16–C20": 1.5, "Ru1–O21": 2.21, "C20–O21": 1.39, "C20–C22": 1.38, "C22–C24": 1.47, "C24–C25": 1.53, "Ru1–O29": 2.09, "C24–O29": 1.46, "C30–C34": 1.5, "Ru1–O35": 2.04, "C34–O35": 1.27, "C34–C36": 1.42, "C36–C38": 1.38, "C38–C39": 1.5, "C38–O43": 1.34}, "bader_charge_e": -2.95, "bader_charges_e": {"Ru1": 1.27, "C2": 0.02, "C6": 0.73, "O7": -1.1, "C8": -0.07, "C10": 0.7, "C11": 0.03, "O15": -1.04, "C16": 0.02, "C20": 0.37, "O21": -1.28, "C22": -0.1, "C24": -0.04, "C25": 0.03, "O29": -1.24, "C30": 0.02, "C34": 0.78, "O35": -1.07, "C36": -0.04, "C38": 0.63, "C39": 0.01, "O43": -1.32}, "work_function_eV": {"clean": 3.39, "with_it": 3.17}, "d_band_centre_of_the_bonded_atoms_when_clean_eV": -1.23, "largest_move_of_a_slab_atom_Å": 0.22}}, "notes": ["Ru(acac)3* is taken as it lands from the gas, with no full bond from its Ru to the slab. A form with one may be much lower, and may be the one in which it lands on another face.", "Whatever has over nine atoms other than H is in a wider cell than the rest. Each energy is taken against its own cell's clean slab.", "In r²SCAN+rVV10 the top lies below the reactants or the products, so the barrier is only the rise to the higher of those."], "run_times": ["a search for a fragment's poses with the learned potential PET-MAD (169 atoms): 2,971 s on 16 vCPUs (AMD EPYC).", "a search for a step's saddles with the learned potential PET-MAD (170 atoms): 9,448 s on 16 vCPUs (Intel Xeon).", "rev-vdW-DF2 search for a saddle and its ends in our DFT code, with the learned potential PET-MAD choosing the steps (170 atoms): 10,270 s on 16 vCPUs (AMD EPYC).", "rev-vdW-DF2 relaxation of a slab in our DFT code (126 atoms): 84 s on 16 vCPUs (AMD EPYC).", "rev-vdW-DF2 single point on a slab in our DFT code, with a search for lower electronic states, 3 runs (126 to 170 atoms): 59 to 1,066 s each on 16 vCPUs (AMD EPYC).", "r²SCAN+rVV10 single point on a slab in our DFT code, with a search for lower electronic states, 2 runs (126 to 170 atoms): 273 to 866 s each on 16 vCPUs (AMD EPYC, Intel Xeon).", "optB88-vdW single point on a slab in our DFT code, with a search for lower electronic states, 2 runs (126 to 170 atoms): 100 to 124 s each on 16 vCPUs (AMD EPYC).", "RPBE single point on a slab in our DFT code, with a search for lower electronic states, 2 runs (126 to 170 atoms): 68 to 78 s each on 16 vCPUs (AMD EPYC).", "searches for saddles and their ends with a learned potential, and not DFT (170 atoms): 17 s on one shared H100.", "rev-vdW-DF2 force constants of an adsorbate by finite differences in our DFT code, 8 runs (170 atoms): 1,078 to 3,228 s each on 16 vCPUs (AMD EPYC, Intel Xeon)."]}